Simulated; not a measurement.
{"formula": "ScZr4TiSi4", "space_group": "P4/m", "property": "magnetic ground state among collinear orders", "method": {"name": "r²SCAN", "program": "dft", "known_error": "On metals with no moment on V to Ni or in an f shell in our tests, it told rightly whether a magnet has a net moment or is an antiferromagnet in 4 of 7, gave moments to 7 of 18 that have no magnetic order, and made weak magnets' moments several times too large. Its competing phases and elements may have used any of our builds. Put on one zero, their energies agreed within 0.13 meV per atom in nine of ten, but about one magnetic run in fifty ended in another state."}, "notes": ["The moments are spins alone, and a site's is that within a sphere whose radius is about 0.4 of its atom's shortest bond.", "The polarisation is averaged over about 0.1 eV.", "r²SCAN can give a metal moments that are too large, or that the real one lacks, and can choose the wrong order."], "caution": "Some of these results are doubtful; see the notes after them.", "structure": {"cell": {"a": 6.974, "c": 3.757}, "sites": [["Sc", "1a", 0, 0, 0], ["Zr", "4k", 0.1776, 0.3323, 0.5], ["Ti", "1c", 0.5, 0.5, 0], ["Si", "4j", 0.1263, 0.6224, 0]], "relaxed_in": "r²SCAN", "starting_structure": "a calculated one, made by putting other elements into a structure from the Materials Project or the Crystallography Open Database and relaxing it with the learned potential PET-OMat"}, "values": {"magnetic_order": "ferrimagnetic", "kind_of_order_is_decided_in_this_method": true, "net_moment_μB_per_formula_unit": 1.21, "magnetisation_T": 0.077, "site_moments_μB": {"Sc": 0.21, "Zr": 0.09, "Ti": [0.77, -0.64]}, "spin_polarisation_at_fermi_level_percent": 16, "list_of_orders": [{"order": "the ground state's order (spins opposed in none of the Sc–Sc pairs at 3.76 Å, all of the Ti–Ti pairs at 3.76 Å and half at 6.96 Å)", "energy_meV_per_magnetic_atom": -3.4}, {"order": "parallel spins (0.5 μB on Ti)", "energy_meV_per_magnetic_atom": 0}, {"order": "spins opposed in all of the Sc–Sc pairs at 3.76 Å, all of the Ti–Ti pairs at 3.76 Å and none at 6.96 Å", "energy_meV_per_magnetic_atom": 4.1}]}, "ground_state": {"method": "r²SCAN", "program": "dft", "energy_above_hull_meV_per_atom": 28}, "notes_on_the_results": {"notes": ["By their coarse meshes of k-points, the list's energies can be several meV off.", "Spins are opposed in all of the Ti–Ti pairs at 3.76 Å.", "This is the lowest state found from 11 collinear starts. The list's distances and energies, per Ti, are from rougher runs with fewer k-points, on the structure relaxed from parallel spins. With the two compared states relaxed and with the full k-points, this state lies 4.8 meV per Ti below parallel spins. The list leaves out further states, from +4.9 up."]}}